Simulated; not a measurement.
{"formula": "SrCeV2O8", "space_group": "I-4m2", "property": "orbital make-up of the electronic states", "method": {"name": "r²SCAN, with Löwdin's projections of the states", "program": "our DFT code", "known_error": "In our tests on 61 crystals, our DFT code and VASP agreed within 0.05 eV on a centre and 1 point on a share nine times in ten, but another choice of orbitals often changes a share by 10 to 60% of itself, and typically moves a centre by 0.1 eV, or by 0.3 for an early metal's d and 0.7 for a metal's p."}, "notes": ["Our DFT code projects the states on free atoms' orbitals, made orthogonal by Löwdin's method, and our own script averages over energy, so counts and shares are approximate.", "A shell's centre is the mean energy of the middle 80% of its filled states, over all its element's atoms, and its marks are the means around their 10% and 90% points. Its count includes its share of the bonds, so a formally empty shell has one too.", "What a shell has below the lowest energy that is counted, as in the 2s bands of N, O and F, is left out, so its count can be short.", "Energies are from the valence-band top, and states are counted down to −12 eV. A shell may have gaps between its marks, so its centre is a mean and needn't be a level. Weight in a distant band can pull a mark far out, and the centre too.", "The shares of the highest filled and the lowest empty state are means over any states that are degenerate with them. Those within 0.3 eV can differ, since a flatter band nearby can outweigh that state.", "The rest of the states lies in shells that aren't named, such as most elements' outer s, or in no orbital, as between the atoms. Most metals' empty p shells aren't projected on, so their neighbours' counts and shares take in part of that weight.", "The empty d shell of Sr is projected on for the shares, and not for the counts.", "The d shells of Sr and Ce are wide enough to take in part of the neighbours' states, so their weight in the filled states can be too high.", "These states are calculated without spin–orbit coupling, which would split Ce 4f.", "The remaining notes are on the crystal's structure and ground state.", "The gap in r²SCAN is typically 20 to 30% too narrow, by our tests."], "values": {"filled_shells": {"Ce 5d": {"electrons_per_atom": 1.3, "centre_eV": -2.7, "lower_mark_eV": -3.6, "upper_mark_eV": -1.1}, "Ce 4f": {"electrons_per_atom": 0.8, "centre_eV": -1.32, "lower_mark_eV": -2.7, "upper_mark_eV": -0.4}, "V 3d": {"electrons_per_atom": 2.9, "centre_eV": -2.82, "lower_mark_eV": -3.5, "upper_mark_eV": -1.8}, "O 2p": {"electrons_per_atom": 4.8, "centre_eV": -1.78, "lower_mark_eV": -3.3, "upper_mark_eV": -0.4}}, "shares_within_0.3_eV_of_the_valence_band_top_percent": {"O 2p": 96, "Ce 4f": 2, "the rest": 1}, "shares_within_0.3_eV_of_the_conduction_band_bottom_percent": {"Ce 4f": 93, "O 2p": 5, "V 3d": 1, "the rest": 1}, "shares_of_the_highest_filled_state_percent": {"O 2p": 99, "the rest": 1}, "shares_of_the_lowest_empty_state_percent": {"Ce 4f": 97, "V 3d": 2, "O 2p": 1}}, "structure": {"cell": {"a": 7.351, "c": 6.404}, "sites": [["Sr", "2a", 0, 0, 0], ["Ce", "2c", 0, 0.5, 0.25], ["V", "2b", 0, 0, 0.5], ["V", "2d", 0, 0.5, 0.75], ["O", "8i", 0.1873, 0, 0.6594], ["O", "8i", 0.328, 0, 0.0711]], "relaxed_in": "r²SCAN", "starting_structure": "a calculated one, made by putting other elements into a structure from the Materials Project or the Crystallography Open Database and relaxing it with the learned potential PET-OMat"}, "ground_state": {"method": "r²SCAN", "program": "our DFT code", "energy_above_hull_meV_per_atom": 0, "magnetic_order": "none"}, "run_times": {"this_property": ["Our DFT code, r²SCAN single point with density of states, 2 runs (12 atoms, 5×5×5 k-mesh, 12×12×12 k-mesh for the density of states): 41 s each on 16 vCPUs (Intel Xeon).", "Of these, the runs added for the analysis of the shells (methods run: r²SCAN) used 11 vCPU-minutes.", "Of these, the runs added for the analysis of the band edges (methods run: r²SCAN) used 11 vCPU-minutes.", "A calculation may also rest on runs that weren't added for it."]}}